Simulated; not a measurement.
{"formula": "Na2PtC2", "space_group": "P-3m1", "property": "dielectric response", "method": {"name": "r²SCAN perturbation theory, at 0 K", "program": "dft", "known_error": "In our tests against measurements, in r²SCAN, electronic permittivities over 5, in transition metals' compounds, were typically 16% too high (12 crystals), and static ones under 20 in those compounds were 13% off (10, mostly measured at room temperature)."}, "notes": ["In our tests on crystals that have gaps under 1.5 eV and no Pb or Bi, the electronic permittivity was up to 40% off.", "The indices and the reflectance, at normal incidence, hold well below the gap and above the vibrations, and the polarisability is by Clausius and Mossotti's relation. A single permittivity is a mean over directions, and the single index and the reflectance follow from the mean electronic permittivity. The principal indices are listed lowest first, and the birefringence is their spread.", "Tensors have x along a and y in the plane of a and b, and a Born tensor is that of the atom at its site's listed position, with a row for each direction of the field.", "The listed frequencies are harmonic, at Γ and transverse, with each degenerate set given once. Stability away from Γ wasn't calculated.", "The remaining notes are on the crystal's structure and ground state.", "The ground state's two gaps alone don't show whether spin–orbit coupling has inverted the bands.", "In an intermetallic compound, boride, carbide or silicide of a transition metal, the gap in r²SCAN can be too wide as well as too narrow.", "With spin–orbit coupling a gap in r²SCAN is usually too narrow, unless the bands are inverted, so it needn't be nearer the real one than the gap without."], "caution": "Some of these results are doubtful; see the notes after them.", "values": {"static_permittivity": 13.2, "electronic_permittivity": 9.46, "ionic_permittivity": 3.77, "refractive_index": 3.07, "principal_refractive_indices": [2.062, 2.062, 4.457], "birefringence": 2.395, "reflectance_below_the_gap": 0.259, "electronic_polarisability_Å3_per_formula_unit": 15.9, "static_permittivity_tensor": [[6.49, 0, 0], [0, 6.49, 0], [0, 0, 26.7]], "electronic_permittivity_tensor": [[4.25, 0, 0], [0, 4.25, 0], [0, 0, 19.9]], "born_charges_e": [{"site": "Na", "mean": 1.09, "tensor": [[1.15, 0, 0], [0, 1.15, 0], [0, 0, 0.98]]}, {"site": "Pt", "mean": -2.17, "tensor": [[-1.13, 0, 0], [0, -1.13, 0], [0, 0, -4.24]]}, {"site": "C", "mean": -0.01, "tensor": [[-0.58, 0, 0], [0, -0.58, 0], [0, 0, 1.14]]}], "infrared_active_frequencies_cm-1": [92, 172, 352, 561], "permittivity_that_each_adds": [2.1, 1.28, 0.22, 0.17], "other_optical_frequencies_cm-1": [160, 179, 415, 1854], "highest_polar_longitudinal_frequency_cm-1": 568}, "structure": {"cell": {"a": 4.484, "c": 5.189}, "sites": [["Na", "2d", "1/3", "2/3", 0.272], ["Pt", "1a", 0, 0, 0], ["C", "2c", 0, 0, 0.3781]], "relaxed_in": "r²SCAN", "starting_structure": "a calculated one from the Materials Project"}, "measured": ["The measured highest Raman-active phonon that isn't an LO mode is 1845 cm⁻¹, by Raman spectroscopy (quoted by Krüger, thesis, 2023).", "A measured frequency includes anharmonicity, which a harmonic one leaves out, and a mode that the measurement doesn't see can lie higher."], "ground_state": {"method": "r²SCAN", "program": "dft", "energy_above_hull_meV_per_atom": 0, "magnetic_order": "none"}, "notes_on_the_results": {"notes": ["The k-mesh may be coarse for the vibrations. It wasn't refined further, since a small error in their forces would change the static permittivity by under 4%.", "The least direct gap is only 0.51 eV in r²SCAN, whose gaps are usually too narrow, so the electronic permittivity and the figures that grow with it may be too large. In our tests r²SCAN's ε∞ was 7% above measurement in GaAs, but 29% in Cu₂O, whose band edge has d states.", "Of the 3.77 that the ions add to the mean permittivity, 2.10 comes from the vibration at 92 cm⁻¹ (kinetic energy 83% Na and 15% Pt) and 1.28 from that at 172 cm⁻¹ (79% Na and 21% Pt). The polar vibrations' mean frequency, weighted by what each adds and taken over inverse squares, is 113 cm⁻¹.", "The lowest optical vibration's kinetic energy is 83% Na and 15% Pt, and the highest one's 100% C.", "Spin–orbit coupling more than halves the gap in r²SCAN, so these values, which leave it out, may be far off.", "The structure's symmetry forbids piezoelectricity."]}, "run_times": {"this_property": ["r²SCAN DFPT Γ-point phonons, permittivity and Born charges with their ground state (5 atoms, 525 k-points, 1,944-point k-mesh for the density and further k-points of its own for the field's response): 29 s on 16 vCPUs (AMD EPYC)."]}}